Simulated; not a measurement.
{"formula": "CsCu3TiS4", "space_group": "P2_1/m", "property": "spin–orbit splittings at the band edges", "method": {"name": "r²SCAN with spin–orbit coupling", "program": "dft", "known_error": "In our tests on 11 semiconductors with no atom heavier than tellurium, r²SCAN's split-off energies were typically 5% under the measured ones (in Carrier and Wei, arXiv:cond-mat/0403409), while its gaps are usually too narrow, and its spin splittings have had only one test against measurement (Sakano et al., arXiv:1205.3005)."}, "notes": ["The bands, and so the gap, were made self-consistent with spin–orbit coupling, with no atom moved.", "The crystal has an inversion, which with time reversal keeps every level twofold, so no band's spins are split.", "Coordinates of k are in the reciprocal axes of the conventional cell.", "The remaining notes are on the crystal's structure and ground state.", "r²SCAN puts Cu's and Ag's filled d levels too high, so such a compound's gap is typically 0.6 to 1.1 eV too narrow, and can close."], "values": {"r²SCAN_gap_without_the_coupling_eV": 1.71, "r²SCAN_gap_with_the_coupling_eV": 1.7, "valence_top_at": "near k = (0.41, 0, 0.25)", "conduction_bottom_at": "Γ", "valence_spin_splitting_meV": 0, "valence_spin_splitting_coefficient_α_eV_Å": 0, "conduction_spin_splitting_meV": 0, "conduction_spin_splitting_coefficient_α_eV_Å": 0}, "structure": {"cell": {"a": 5.561, "b": 7.524, "c": 10.069, "beta": 105.68}, "sites": [["Cs", "2e", 0.2005, 0.25, 0.3743], ["Cu", "2e", 0.6471, 0.25, 0.7972], ["Cu", "4f", 0.2697, 0.5054, 0.004], ["Ti", "2e", 0.1461, 0.25, 0.7949], ["S", "2e", 0.0161, 0.25, 0.9964], ["S", "2e", 0.8127, 0.25, 0.6136], ["S", "4f", 0.3902, 0.0028, 0.7997]], "relaxed_in": "r²SCAN", "starting_structure": "a calculated one from the Open Quantum Materials Database"}, "ground_state": {"method": "r²SCAN", "program": "dft", "energy_above_hull_meV_per_atom": 9, "magnetic_order": "none"}, "notes_on_the_results": {"notes": ["Without the coupling, neither edge is a threefold level that lies clear of the other bands, so no split-off energy is given.", "The remaining notes are on the crystal's structure and ground state.", "The crystal lies 9 meV per atom above another structure of this formula, one from our own calculations in space group Pma2."]}, "run_times": {"this_property": ["r²SCAN+SOC single point with band energies (18 atoms, 24 k-points, with a search for the band edges over many further k-points): 26 s on 16 vCPUs (Intel Xeon)."]}}